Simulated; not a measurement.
{"formula": "Zr2W3Si4", "space_group": "Pnma", "property": "relaxed structure and formation energy", "method": {"name": "r²SCAN", "program": "our DFT code", "known_error": "On alloys and other crystals with few anions or none in our tests, it missed measured formation enthalpies by 0.05 eV per atom and volumes by 1.5% on average. Its competing phases and elements may have used any of our builds. Put on one zero, their energies agreed within 0.13 meV per atom in nine of ten, but about one magnetic run in fifty ended in another state."}, "notes": ["A learned potential took the relaxation's first steps, and DFT finished it. No distortion of lower symmetry was looked for, except any that an order of spins or orbitals brings, so the crystal may be unstable against one.", "The values with spin–orbit coupling rest on a further run, with no atom moved. All the others leave it out. In our tests on six compounds, our DFT code and VASP differed by 0.01 eV per atom on average in the coupling's effect on the formation energy.", "The hull is built from a list of measured and predicted phases of these elements, in the same method. Most of those were relaxed by a learned potential and then loosely by DFT, which in a few left the potential's cell as it was.", "In our tests the cohesive energies of 22 transition metals missed by 0.4 eV per atom on average, and a compound carries its elements' errors in proportion.", "The states at the Fermi level are averaged over about 0.1 eV.", "A label such as W1 counts that element's sites, in the structure's order.", "The formation energy is relative to ω-Zr (lower in r²SCAN than its usual form), bcc W and diamond Si."], "caution": "Some of these results are doubtful; see the notes after them.", "structure": {"cell": {"a": 6.596, "b": 12.582, "c": 6.755}, "sites": [["Zr", "8d", 0.0058, 0.093, 0.1697], ["W", "4c", 0.1657, 0.25, 0.4914], ["W", "8d", 0.1686, 0.6241, 0.3357], ["Si", "4c", 0.034, 0.25, 0.8791], ["Si", "4c", 0.2988, 0.25, 0.1386], ["Si", "8d", 0.1656, 0.043, 0.5416]], "relaxed_in": "r²SCAN", "before_relaxation": {"source": "a guess, made by putting other elements into another crystal's structure, and relaxing or resizing it with learned potentials", "space_group": "Pnma", "cell": {"a": 6.576, "b": 12.615, "c": 6.75}, "sites": [["Zr", "8d", 0.0045, 0.0943, 0.1687], ["W", "4c", 0.1704, 0.25, 0.488], ["W", "8d", 0.1686, 0.6233, 0.3359], ["Si", "4c", 0.035, 0.25, 0.8742], ["Si", "4c", 0.301, 0.25, 0.1329], ["Si", "8d", 0.1653, 0.0427, 0.5419]]}}, "values": {"formation_energy_eV_per_atom": -0.571, "energy_above_hull_meV_per_atom": 0, "cohesive_energy_eV_per_atom": 6.57, "band_gap_eV": 0.0, "states_at_fermi_level_per_eV_per_atom": 0.47, "unenhanced_sommerfeld_coefficient_mJ_per_K2_per_mol_of_atoms": 1.11, "density_g_per_cm3": 10.03, "volume_Å3_per_atom": 15.57, "magnetic_order": "none", "formation_energy_with_spin_orbit_eV_per_atom": -0.555, "band_gap_with_spin_orbit_eV": 0.0, "states_at_fermi_level_with_spin_orbit_per_eV_per_atom": 0.47, "dimensions_of_bonding": 3, "is_polar": false, "nearest_neighbours_Å": {"Si–Si": 2.47, "W–Si": 2.49, "Zr–Si": 2.73}, "neighbours": {"Zr": "7 Si at 2.73 to 2.89 Å, 7 W at 3.12 to 3.62 Å and 3 Zr (1 at 3.28 and 2 at 3.47 Å)", "W1": "6 Si at 2.54 to 2.76 Å, 4 W (2 at 2.96 and 2 at 3.02 Å) and 4 Zr (2 at 3.12 and 2 at 3.18 Å)", "W2": "6 Si at 2.49 to 2.60 Å, 5 W at 2.96 to 3.50 Å and 5 Zr (2 at 3.14 and 3 at 3.52 to 3.62 Å)", "Si1": "1 Si at 2.47 Å, 6 W at 2.53 to 2.76 Å and 2 Zr at 2.79 Å", "Si2": "1 Si at 2.47 Å, 4 W (1 at 2.54, 1 at 2.57 and 2 at 2.60 Å) and 4 Zr (2 at 2.73 and 2 at 2.77 Å)", "Si3": "4 W at 2.49 to 2.63 Å, 1 Si at 2.50 Å and 4 Zr at 2.73 to 2.89 Å"}, "lowest_mixture_of_other_formulas": [{"formula": "ZrWSi", "space_group": "Pnma", "share_of_atoms": 0.667, "formation_energy_eV_per_atom": -0.68, "structure_is_by_analogy": true}, {"formula": "WSi2", "space_group": "I4/mmm", "share_of_atoms": 0.333, "formation_energy_eV_per_atom": -0.312, "structure_is_from": "the Materials Project"}], "energy_above_that_mixture_meV_per_atom": -14}, "notes_on_the_results": {"notes": ["Learned potentials relaxed some other structures of this formula and put them higher, and DFT didn't calculate them, so one may still be lower. The nearest is in space group P2_1/c, and is estimated to lie about 10 meV per atom higher.", "The relaxed crystal is itself among the listed phases, one built by analogy with a form of Sc₂W₃Si₄.", "No lower state came from starting with parallel or opposed spins."]}, "run_times": {"relaxation_and_ground_state": ["The learned potential PET-MAD, first guess at the structure, which DFT may not use (36 atoms): 10 s on 4 vCPUs (AMD EPYC).", "Our DFT code, r²SCAN single point (36 atoms, 18 k-points, spin-polarised): 51 s on 4 vCPUs (Intel Xeon).", "Our DFT code, r²SCAN single point, 13 runs: from 18 s (36 atoms, 64 k-points, light settings) to 76 s (72 atoms, 32 k-points, spin-polarised, light settings) on 16 vCPUs (Intel Xeon), summing to 11 min.", "Our DFT code, r²SCAN relaxation (36 atoms, 64 k-points, 6 steps): 38 s on 16 vCPUs (Intel Xeon).", "Our DFT code, r²SCAN single point with band energies (36 atoms, 90 k-points, bands at 107 k-points): 2.2 min on 16 vCPUs (AMD EPYC).", "Our DFT code, r²SCAN single point with density of states (36 atoms, 54 k-points, 432-point k-mesh for the density of states): 38 s on 16 vCPUs (Intel Xeon).", "Our DFT code, r²SCAN+SOC single point with density of states (36 atoms, 54 k-points, 432-point k-mesh for the density of states): 3.9 min on 16 vCPUs (Intel Xeon).", "Together these used 4.9 vCPU-hours."]}}